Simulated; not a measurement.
{"property": "binding of a point defect to a dislocation", "host": "AlAs", "host_structure": "zinc-blende", "dislocation": "90° Shockley partial", "burgers_vector": "1/6⟨112⟩, 2.32 Å long", "line": "⟨110⟩", "glide_plane": "{111}", "core": "Al core", "form": "glide set, with the double-period reconstruction", "defect": "interstitial Li", "series": ["Interstitials at the 90° Shockley partial (Al core; double period) in AlAs, by defect", "Interstitial Li at the dislocations of AlAs, by dislocation"], "definition": "The defect's energy in the perfect crystal less that at its best place found at the core, each over the same cell without it, so that a positive value means attraction. The defect is defined by the atoms added and removed, and may take any shape. The main value has the Fermi level at the middle of each method's own gap, and on each side the charge that HSE06 makes stable there, among those found. The cores' own bands keep their filling.", "cell": "A periodic cell of 576 atoms, 16.1 Å long along the line, has two straight dislocations of opposite sign, joined by a ribbon of intrinsic stacking fault. Each lies 20 Å from the nearest other, and the cell was strained to cancel its mean stress, except along the line. The two cores are chemically unlike, and can carry opposite charges, which shifts each one's electrostatic potential. One dislocation takes the defect.", "method": "Plane-wave PAW DFT in our DFT code, at 0 K, with no vibrations or spin–orbit coupling. Every run has a cutoff of 330 eV (the middle of its fade, and below the program's default for many elements), with our DFT code's larger frozen core for As, and Gaussian smearing of 0.01 eV. r²SCAN relaxed the structures, at its own lattice. The values in HSE06 and a dielectric-dependent r²SCAN hybrid (12.1% exact exchange, which is 1/ε∞ in r²SCAN) are single points on those. Each supercell's energy follows our DFT code's search for lower electronic states, magnetic ones included. The reference is a perfect supercell of 576 atoms with the same length along the line. Forces are under 0.02 eV/Å, at the k-point (¼, ¼, ¼). Charged cells have Kumagai and Oba's correction, with r²SCAN's static permittivity (a mean of 10.3), and the two cells are aligned by the potential at the atoms farthest from the cores. A charge counts only where our own test finds its carriers bound to the defect, and not spread through the cell or along a core. A carrier that only a hybrid's own relaxation would trap is missed.", "search": "At the core the learned potential PET-MAD made 96 relaxations, from unlike hollows and other places and from random leaps. At each charge of the main search another learned potential relaxed 76 starts. In 184 more in all, the interstitial had changed places with a near atom. DFT relaxed 22 structures: the lowest of those, and at other charges its own lowest and some with a bond opened. The perfect crystal was searched likewise, with 6 in DFT.", "known_errors": "This kind of calculation missed its small check against measurements. In Si, r²SCAN binds neutral O 44% and neutral B 90% more strongly than measured, and neutral Au 53% more weakly, though measurements average over sites. A weaker check of sites, mostly against images of nitride alloys, passed with 9 of 10: in eight cases in GaN, AlN and diamond (four from one experiment) r²SCAN puts the solute on the observed side of the core, as its size alone would, and in GaN it picks the dislocation that gathers more Al, but not the one that gathers more Mg. Binding energies in other hosts, and the charge levels, are unchecked. In 15 repeats, a cell with 1.8 times the atoms changed r²SCAN's binding by 0.025 eV (3%) on average, and by up to 0.08 eV (20%) for a charged dopant in GaAs. In 5, a longer line changed it by 0.016 eV (1%) on average. In 29 random cases, two searches from different seeds, one twice as wide and neither with exchanges of atoms, gave main values within 0.05 eV in 25. For a vacancy and an interstitial in SiC they differed by 0.6 and 0.7 eV (19 and 66%). In 6 cases the energy at some charge differed by over 0.1 eV, so the other charges and the levels are less sure. On 67 bindings in 14 semiconductors, r²SCAN in VASP differed by 0.024 eV (2%) on average, and at most by 0.18 eV (43%), for Cu in InP. That leaves out five in which VASP ended in another spin state, and those in which it gave no value. In 58 tests of r²SCAN, PBEsol and RPBE on small cells, these settings gave forces within 0.5% of those at 600 eV with the default cores.", "doubts": ["A charged defect's binding here includes the electrostatic potential of a charged line, which depends on the distance to the other core, and in a real crystal on its screening."], "charge": {"at_the_core": 1, "in_the_perfect_crystal": 1}, "binding_energy_eV": {"r²SCAN": 0.63, "HSE06": 0.62, "dielectric-dependent r²SCAN hybrid": 0.64}, "agreement": "All find attraction. They span 0.02 eV, or 3% of their mean size.", "by_charge": {"+3": {"r²SCAN at the core": "4 As + 5 Al at 2.62–3.10 Å, 0.0 μB, but not stable while the clean core is neutral, so the core itself may hold these carriers", "r²SCAN in the perfect crystal": "leaves holes in a band"}, "+2": {"r²SCAN at the core": "4 As + 5 Al at 2.62–3.09 Å, 1.0 μB, but not stable while the clean core is neutral, so the core itself may hold these carriers", "r²SCAN in the perfect crystal": "not calculated"}, "+1": {"r²SCAN at the core": "4 As + 5 Al at 2.63–3.10 Å, 0.0 μB", "r²SCAN in the perfect crystal": "4 As + 6 Al at 2.48–2.91 Å, 0.0 μB", "binding_eV": {"r²SCAN": 0.63, "HSE06": 0.62}}, "0": {"r²SCAN at the core": "changes the other dislocation's bonds, probably by passing carriers to it", "r²SCAN in the perfect crystal": "leaves electrons in a band"}, "−1": {"r²SCAN at the core": "changes the other dislocation's bonds, probably by passing carriers to it", "r²SCAN in the perfect crystal": "leaves electrons in a band"}}, "charge_levels": {"about": "Transitions between the charges that count, in eV above the perfect crystal's valence edge, so with no shallow, hydrogen-like ones. HSE06 has only the charges that r²SCAN makes stable, or nearly so, in or near its gap, at the core or in the crystal. The core's are given only within the window in which the clean core stays neutral, as judged by the clean array's bands and by opening a bond to trap two carriers. Here it's narrowed by a deeper trap, which separate runs found by relaxing a guest's charged form without the guest.", "r²SCAN": {"crystal's_gap": 1.81, "in_the_perfect_crystal": "none found", "window": [0.81, 1.29], "at_the_core": "none found", "binding_eV_with_the_Fermi_level_at_the_window's_ends": [0.63, 0.63]}, "HSE06": {"crystal's_gap": 2.09, "in_the_perfect_crystal": "none found", "window": [0.97, 1.68], "at_the_core": "none found", "binding_eV_with_the_Fermi_level_at_the_window's_ends": [0.62, 0.62]}}, "by_place": {"about": "r²SCAN's binding at each unlike place that it relaxed, with the charge +1 there and in the perfect crystal.", "columns": ["x from the core's middle (Å)", "y", "the clean site's volume (% over the crystal's)", "nearest atoms", "binding (eV)"], "rows": [[1.3, -0.8, 3.4, "4 As + 5 Al at 2.63–3.10 Å", 0.63], [-1.6, -0.7, 3.3, "3 As + 5 Al at 2.60–3.15 Å", 0.54], [-1.6, 0.6, 1.5, "4 Al + 4 As at 2.59–3.02 Å", 0.53], [1.3, 0.6, 1.6, "4 Al + 4 As at 2.57–3.01 Å", 0.52], [-2.3, 1.7, 0.3, "4 As + 4 Al at 2.51–3.13 Å", 0.51], [2.3, -4.4, 3.9, "4 As + 6 Al at 2.52–2.98 Å", 0.19]]}, "structures_in_r²SCAN": {"about": "Of the main states. Atoms are given in Å from the guest, with z along the line, and at the core y normal to {111}. The crystal's nearest neighbours are 2.46 Å apart. An interstitial's clean site is the six nearest atoms of the clean cell. A Löwdin charge depends on its basis, and suits only a comparison of the two places.", "clean_core": {"period_ang": 8.03, "in_8.03_ang_of_line": {"rings_of_3_4_5_or_7_atoms": {"5": 4, "7": 8}, "atoms_without_their_four_usual_neighbours": {"Al bonded to 1 Al and 3 As": 4}}, "shortest_and_longest_bonds_ang": {"Al–As": [2.4, 2.6], "Al–Al": [2.57, 2.58]}, "least_and_greatest_bond_angle_deg": [92, 136]}, "at_the_core": {"ang_from_the_core's_middle": 1.5, "side": "away from the extra half-plane (stretched)", "clean_site's_Voronoi_volume_percent_over_the_crystal's": 3.4, "electron's_potential_energy_at_the_clean_site_over_the_far_atoms'_eV": 0.57, "nearest_atoms": "4 As + 5 Al at 2.63–3.10 Å", "host_atoms_that_moved_over_0.3_bonds": 0, "Lowdin_charge_e": 0.76, "moment_added_to_the_cell_muB": 0.0, "charge_correction_eV": 0.07, "atoms": ["Li 0.00 0.00 0.00", "As 2.59 0.46 -0.12", "As -2.23 0.40 1.37", "As -0.65 0.44 -2.58", "As -0.18 -2.74 -0.27", "Al -2.18 1.49 -0.97", "Al 1.61 1.46 2.03", "Al 2.29 -2.02 -0.24", "Al -1.64 -2.01 1.68", "Al 1.69 1.23 -2.29", "Al -1.26 -1.95 -2.38", "Al -0.78 1.41 3.08", "As -1.47 3.77 -0.36"]}, "in_the_perfect_crystal": {"nearest_atoms": "4 As + 6 Al at 2.48–2.91 Å", "host_atoms_that_moved_over_0.3_bonds": 0, "Lowdin_charge_e": 0.75, "moment_added_to_the_cell_muB": 0.0, "charge_correction_eV": 0.07, "atoms": ["Li 0.00 0.00 0.00", "As 0.00 -2.48 0.00", "As -1.17 0.83 -2.03", "As 2.34 0.83 0.00", "As -1.17 0.83 2.03", "Al 2.37 -1.68 0.00", "Al -1.19 -1.68 -2.05", "Al 1.19 1.68 -2.05", "Al -1.19 -1.68 2.06", "Al 1.19 1.68 2.06", "Al -2.38 1.68 0.00"]}}, "run_times": ["r²SCAN relaxation of the host alone in the dipole's cell, with a search for lower electronic states, in our DFT code (576 atoms): 30 s on one H100.", "a search of a defect's sites and shapes, with the learned potential PET-MAD, 2 runs (576 atoms): 312 to 463 s each on 16 vCPUs (AMD EPYC 9755).", "r²SCAN relaxation of the defect in the dipole's cell, with a search for lower electronic states, in our DFT code, 22 runs (577 atoms): 28 to 150 s each on one H100.", "relaxations with a learned potential, and not DFT, 13 runs (577 atoms): 5 to 19 s each on one shared H100.", "r²SCAN relaxation of the host after the guest has left, in the dipole's cell, with a search for lower electronic states, in our DFT code (576 atoms): 53 s on one H100.", "HSE06 single point of the defect in the dipole's cell, with a search for lower electronic states, in our DFT code, 3 runs (577 atoms): 50 to 52 s each on one H100.", "HSE06 single point of the host alone in the dipole's cell, with a search for lower electronic states, in our DFT code (576 atoms): 49 s on one H100.", "r²SCAN relaxation of carriers that the clean core traps, in the dipole's cell, with a search for lower electronic states, in our DFT code, 2 runs (576 atoms): 29 to 52 s each on one H100.", "HSE06 single point of carriers that the clean core traps, in the dipole's cell, with a search for lower electronic states, in our DFT code (576 atoms): 49 s on one H100.", "dielectric-dependent r²SCAN hybrid single point of the defect in the dipole's cell, with a search for lower electronic states, in our DFT code (577 atoms): 69 s on one H100.", "dielectric-dependent r²SCAN hybrid single point of the host alone in the dipole's cell, with a search for lower electronic states, in our DFT code (576 atoms): 77 s on one H100.", "r²SCAN relaxation of the host alone in the perfect supercell, with a search for lower electronic states, in our DFT code (576 atoms): 24 s on one H100.", "r²SCAN relaxation of the defect in the perfect supercell, with a search for lower electronic states, in our DFT code, 6 runs (577 atoms): 27 to 68 s each on one H100.", "HSE06 single point of the defect in the perfect supercell, with a search for lower electronic states, in our DFT code (577 atoms): 50 s on one H100.", "HSE06 single point of the host alone in the perfect supercell, with a search for lower electronic states, in our DFT code (576 atoms): 50 s on one H100.", "dielectric-dependent r²SCAN hybrid single point of the defect in the perfect supercell, with a search for lower electronic states, in our DFT code (577 atoms): 70 s on one H100.", "dielectric-dependent r²SCAN hybrid single point of the host alone in the perfect supercell, with a search for lower electronic states, in our DFT code (576 atoms): 72 s on one H100."]}